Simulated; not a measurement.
{"formula": "KMoSbO5", "space_group": "P2_1/c", "property": "Bader charges", "method": {"name": "r²SCAN, with Bader's analysis of the density", "program": "our DFT code", "known_error": "In our tests on over 100 crystals, our DFT code's and VASP's mean charges of an element differed by 0.01 e in the median, and by about 0.3 e at most, in perchlorates, where our DFT code's match a calculation with all the electrons."}, "notes": ["Sites are numbered by element in the order of the structure's list, and are given only where an element's atoms differ by 0.05 e or more.", "A Bader charge is not an oxidation state: in a salt it's usually smaller, and in an alloy it also counts how the atoms share the space.", "Our own script averages the atoms' charges, and gives any maximum of the density on a bond between two like atoms of a non-metal or metalloid to those atoms.", "The values leave out spin–orbit coupling.", "The remaining notes are on the crystal's structure and ground state.", "In a wide-gap oxide of Ti, V, Nb, Ta, Mo or W, the gap in r²SCAN is typically 0 to 15% below the measured edge of absorption, by our tests."], "values": {"mean_charges_e": {"K": 0.89, "Mo": 2.7, "Sb": 2.0, "O": -1.12}, "charges_of_unlike_sites_e": {"O1": -1.01, "O2": -1.0, "O3": -1.14, "O4": -1.28, "O5": -1.15}, "mean_basin_volumes_Å3": {"K": 19.5, "Mo": 11.4, "Sb": 22.4, "O": 17.6}}, "structure": {"cell": {"a": 9.209, "b": 11.311, "c": 5.721, "beta": 107.58}, "sites": [["K", "4e", 0.1108, 0.1463, 0.0437], ["Mo", "4e", 0.2128, 0.5885, 0.0679], ["Sb", "4e", 0.4655, 0.1645, 0.7849], ["O", "4e", 0.0592, 0.6507, 0.14], ["O", "4e", 0.1643, 0.5685, 0.7532], ["O", "4e", 0.2622, 0.0537, 0.7179], ["O", "4e", 0.3577, 0.2385, 0.4668], ["O", "4e", 0.3796, 0.6805, 0.1668]], "relaxed_in": "r²SCAN", "starting_structure": "a calculated one from the Materials Project"}, "ground_state": {"method": "r²SCAN", "program": "our DFT code", "energy_above_hull_meV_per_atom": 0, "magnetic_order": "none"}, "run_times": {"this_property": ["Our DFT code, r²SCAN single point with Bader charges (32 atoms, 72 k-points): 25 s on 16 vCPUs (AMD EPYC)."]}}